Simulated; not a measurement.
{"formula": "Ca2SiS4", "space_group": "Pnma", "property": "band gap under pressure", "method": {"name": "r²SCAN, from cells of slightly less and more volume with the shape and atoms relaxed, at 0 K", "program": "dft", "known_error": "In our tests of r²SCAN on nine mostly stiff crystals without moments, the gap's dE/d ln V was on average 1.0 eV from the measured one and its dE/dP 7 meV per GPa, though a soft crystal's error per GPa can be many times that."}, "notes": ["The remaining notes are on the crystal's structure and ground state.", "The gap in r²SCAN is typically 20 to 30% too narrow, by our tests."], "caution": "Some of these results are doubtful; see the notes after them.", "structure": {"cell": {"a": 13.585, "b": 8.19, "c": 6.218}, "sites": [["Ca", "4a", 0, 0, 0], ["Ca", "4c", 0.227, 0.25, 0.4828], ["Si", "4c", 0.4067, 0.25, 0.9055], ["S", "4c", 0.0532, 0.25, 0.7223], ["S", "4c", 0.4074, 0.25, 0.2455], ["S", "8d", 0.167, 0.5438, 0.2688]], "relaxed_in": "r²SCAN", "starting_structure": "a calculated one from the Materials Project"}, "values": {"gap_slope_with_pressure_meV_per_GPa": 2.0, "gap_slope_with_log_volume_eV": -0.09, "least_direct_gap_slope_with_log_volume_eV": -0.09, "hydrostatic_bulk_modulus_GPa": 45.2}, "ground_state": {"method": "r²SCAN", "program": "dft", "energy_above_hull_meV_per_atom": 0, "band_gap_eV": 3.54, "magnetic_order": "none"}, "notes_on_the_results": {"notes": ["With 2% less and more volume (steps of 0.02 in ln V), and the shape and atoms relaxed, the pressure changes by +0.94 and −0.87 GPa, which is a bulk modulus of 45.2 GPa. Each 1% of volume changes a by 0.51%, b by 0.29% and c by 0.21%.", "The r²SCAN gap changes by 0 meV when squeezed and by −3 meV when stretched, so dE/d ln V is −0.09 eV and dE/dP is 2.0 meV per GPa. The two sides differ, so that slope is rough.", "The gap stays direct, so the least direct gap has nearly the same slope.", "A slope of under 1 eV in the volume is within the method's error, so even its sign is unsure.", "The remaining notes are on the crystal's structure and ground state.", "Learned potentials relaxed some other structures of this formula and put them higher, and DFT didn't calculate them, so one may still be lower."]}, "run_times": {"this_property": ["r²SCAN relaxation in a fixed cell, 8 runs (28 atoms, 60 k-points): from 13 s (1 step) to 28 s (4 steps) on 16 vCPUs (AMD EPYC), summing to 2.9 min.", "r²SCAN single point with band energies, 3 runs (28 atoms, 18 k-points, bands at 35 k-points): 14 to 20 s each on 16 vCPUs, summing to 50 s.", "Together these used 60 vCPU-minutes."]}}